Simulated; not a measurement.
{"film": "amorphous In–Ga–Zn oxide (In:Ga:Zn = 2:1:2)", "defect": "an oxygen vacancy", "method": "Plane-wave PAW DFT in VASP 6.6.1, with the potentials In_d, Ga_d_GW, Zn, O and H, at 450 eV, in a periodic amorphous cell of about 72 metal atoms, made self-consistent at the one k-point (¼, ¼, ¼). Each run begins with a rough one in PBEsol, which in a charged cell gives a BRMIX warning, as it starts from neutral atoms. Every run is a single point at a structure that r²SCAN relaxed in our DFT code, in a cell that a learned potential had quenched. A defect's structure is a minimum from a search about one site. It needn't be the lowest there, nor its charge the stable one. The cell has one defect for about 100 O, and a uniform background cancels any charge. Its O are matched to the perfect film's by the least movement, which also names any vacant site, and a distance from the defect is from the nearest of that site and its H. The O K edge is the absorption of X-rays by one O's 1s electron, in the dipole approximation, as the mean of three polarisations. The cell is made self-consistent, without spin, with a whole 1s electron or half of one taken from that O and from the cell, in the meta-GGA r²SCAN or LAK. With that density held, the empty levels are found at four special k-points. A line's energy is its level, plus the cost in total energy of the whole hole in the same functional, plus one constant for each method, which puts crystalline ZnO's highest peak at 537.6 eV, the median of seven published spectra, which span 1.1 eV. Lines are Gaussians, 1 eV wide at half height, and there are no vibrations or excitations of a second electron. Everything is for 528 to 548 eV. The edge is where the cross-section first reaches 0.25 Mb, the mean energy is weighted by it, and a peak is a maximum that stands out by 3% of the highest. An initial-state shift is the depth of r²SCAN's 1s level with no hole, less the mean in the perfect cell. For that, the levels of the half of the atoms that lie furthest from the defect are aligned with the perfect cell's. The O is the hydroxyl's, or at a vacancy the one within 4 Å whose level the vacancy changes most, up or down. It's compared with the O at the same site of the perfect film. A film's spectrum would be the mean over all its O. The initial-state shifts aren't corrected for the charged defect's periodic images or background. In, Ga and Zn count as bonded to O within 2.65, 2.35 and 2.5 Å, and to H within 2.45, 2.2 and 2.25, and H to O within 1.3.", "film's_making": "The film is modelled by 7 cubic, periodic and stoichiometric cells of 161 atoms, with no surface and no hydrogen of their own. A learned potential cooled each from a melt, at 10 K/ps from 1,900 to 700 K, at no pressure. 1 more of this film's cells was dropped for beginning to crystallise. r²SCAN relaxed the cells to zero pressure, though a cube keeps a shear stress of about 1 GPa, and aged them: it put a vacancy (neutral, and +2) or a proton at each O, or a hydride beside each metal atom, relaxed, undid that and relaxed again, and kept any form that was over 0.04 eV lower with no O–O or metal–metal bond. A wider search can still find lower ones. A sputtered or ALD film isn't made so, and its structure may differ.", "known_errors": "At three sites in r²SCAN with a whole hole, a 3×3×3 mesh in place of the four k-points changed the cross-section by 1% on average, and moved the edge and peaks by at most 0.1 eV, though a faint peak can come or go. No larger cell was tried, and no second code has repeated a spectrum.", "lab_check": "Six measured peaks of crystalline β-Ga₂O₃, In₂O₃ and Mg(OH)₂ were compared with our nearest ones. On the scale that we had fixed beforehand, from the highest peaks of ZnO and MgO, r²SCAN's with a whole hole were 1.0 eV off on average, or 30% of the peaks' spacing, which misses our bar of 15%. That matched different peaks of MgO, so after seeing the spectra we set the scale here on ZnO alone. On it the miss is 0.5 eV (15%) with a whole hole in either functional, which is no fresh test. Half a hole does as well on the oxides, but gives no separate first peak in the hydroxide. The heights weren't checked, and we found no measured spectrum of a film like these or of a defect.", "series": "O K edges: oxygen vacancies in amorphous In–Ga–Zn oxide (In:Ga:Zn = 2:1:2)", "cell": {"name": "cell 4, site 157", "atoms_with_no_defect": "In28 Ga14 Zn28 O91", "side_Å": 12.72, "film's_density_g/cm³": 6.03}, "charge": "+2", "metals_about_the_vacant_site_in_the_perfect_film": "In2GaZn", "atoms_within_4_Å_of_the_defect_or_described_below,_by_their_numbers_in_this_cell,_xyz_in_Å": "the vacant site: 0.00 0.00 0.00; O 134: -0.92 -0.49 1.09; Zn 50: 0.21 -1.91 -0.08; Ga 35: -1.74 0.89 0.14; O 92: 1.99 0.42 -1.07; O 94: -0.64 -1.03 -2.02; In 10: 2.02 0.28 1.20; O 75: 1.00 2.07 0.71; In 1: 0.39 1.16 -2.30; O 125: -1.33 1.84 -1.41; O 82: 1.72 -1.84 1.39; O 72: 1.83 -2.26 -1.44; O 106: -3.19 -0.06 -0.55; Ga 29: -1.52 -0.55 2.87; O 102: -2.06 2.16 1.47; Zn 46: 2.37 2.52 -0.67; O 145: 1.53 0.24 3.23; Ga 38: 3.29 -0.98 -1.28; O 119: -0.23 -3.84 0.13; In 14: -2.64 -1.55 -2.33; In 20: 0.86 -1.86 -3.27; Ga 32: 1.04 -2.15 3.07", "about_this_form": ["A wider search in r²SCAN has since found a lower form at this site and charge."], "O": "atom 134", "is": "the most changed O within 4 Å", "neighbours_(and_how_many_O_each_metal_has)": "Ga at 1.87 Å (4 O), Ga at 1.88 Å (4 O), Zn at 2.16 Å (5 O)", "from_the_defect_Å": 1.51, "in_the_perfect_film": "Ga at 1.78 Å (4 O), Ga at 1.91 Å (5 O), In at 2.15 Å (6 O)", "moved_from_there_Å": 1.46, "initial-state_shift_in_r²SCAN_eV": 0.56, "of_which_the_change_from_the_perfect_film_eV": 1.05, "absorption_in_the_perfect_film": {"cross-section_in_Mb_at_every_0.5_eV_from_528_eV": {"r²SCAN, whole hole": "0.00 0.00 0.00 0.00 0.00 0.01 0.02 0.07 0.14 0.25 0.46 0.74 0.96 1.00 0.83 0.66 0.66 0.71 0.77 0.86 0.89 0.77 0.65 0.61 0.58 0.54 0.60 0.69 0.67 0.54 0.43 0.39 0.38 0.39 0.40 0.39 0.36 0.36 0.37 0.37 0.33", "r²SCAN, half a hole": "0.00 0.00 0.00 0.00 0.01 0.02 0.05 0.09 0.14 0.23 0.37 0.62 0.89 0.96 0.81 0.73 0.73 0.77 0.85 0.99 1.01 0.88 0.80 0.76 0.68 0.64 0.72 0.91 0.94 0.76 0.57 0.49 0.48 0.47 0.45 0.44 0.44 0.45 0.45 0.41 0.38", "LAK, whole hole": "0.00 0.00 0.00 0.00 0.00 0.01 0.03 0.07 0.15 0.27 0.48 0.73 0.92 0.96 0.81 0.66 0.66 0.68 0.74 0.83 0.86 0.76 0.63 0.59 0.56 0.51 0.56 0.65 0.65 0.54 0.43 0.38 0.36 0.38 0.39 0.38 0.36 0.35 0.37 0.37 0.32"}, "peaks_in_eV_(and_Mb)": {"r²SCAN, whole hole": "534.3 (1.01), 537.8 (0.90), 541.6 (0.70)", "r²SCAN, half a hole": "534.3 (0.97), 537.8 (1.03), 541.8 (0.96)", "LAK, whole hole": "534.3 (0.97), 537.9 (0.87), 541.7 (0.67)"}, "edge_eV": {"r²SCAN, whole hole": 532.49, "r²SCAN, half a hole": 532.61, "LAK, whole hole": 532.44}, "mean_energy_eV": {"r²SCAN, whole hole": 539.05, "r²SCAN, half a hole": 539.42, "LAK, whole hole": 539.03}}, "absorption_with_the_defect": {"cross-section_in_Mb_at_every_0.5_eV_from_528_eV": {"r²SCAN, whole hole": "0.00 0.00 0.00 0.00 0.00 0.00 0.02 0.08 0.24 0.48 0.73 0.94 1.12 1.29 1.20 0.96 0.85 0.76 0.62 0.51 0.44 0.47 0.54 0.56 0.51 0.53 0.56 0.52 0.45 0.39 0.35 0.33 0.32 0.32 0.34 0.32 0.32 0.34 0.38 0.43 0.47", "r²SCAN, half a hole": "0.00 0.00 0.00 0.00 0.00 0.01 0.04 0.10 0.21 0.40 0.60 0.76 0.99 1.32 1.42 1.29 1.15 0.98 0.80 0.63 0.58 0.63 0.67 0.63 0.62 0.70 0.73 0.67 0.57 0.47 0.44 0.40 0.38 0.40 0.38 0.35 0.36 0.39 0.43 0.48 0.52", "LAK, whole hole": "0.00 0.00 0.00 0.00 0.00 0.00 0.03 0.10 0.26 0.49 0.74 0.96 1.13 1.26 1.15 0.93 0.82 0.73 0.60 0.49 0.42 0.44 0.51 0.54 0.50 0.49 0.52 0.51 0.45 0.39 0.34 0.32 0.31 0.31 0.32 0.31 0.31 0.33 0.37 0.42 0.47"}, "peaks_in_eV_(and_Mb)": {"r²SCAN, whole hole": "534.6 (1.30), 539.3 (0.56), 541.0 (0.56)", "r²SCAN, half a hole": "534.9 (1.43), 539.0 (0.67), 540.9 (0.73)", "LAK, whole hole": "534.5 (1.26), 539.4 (0.54), 541.1 (0.52)"}, "edge_eV": {"r²SCAN, whole hole": 532.03, "r²SCAN, half a hole": 532.12, "LAK, whole hole": 531.98}, "mean_energy_eV": {"r²SCAN, whole hole": 538.4, "r²SCAN, half a hole": 538.66, "LAK, whole hole": 538.36}}, "change_from_the_perfect_film_eV": {"edge": {"r²SCAN, whole hole": -0.46, "r²SCAN, half a hole": -0.49, "LAK, whole hole": -0.47}, "mean energy": {"r²SCAN, whole hole": -0.65, "r²SCAN, half a hole": -0.76, "LAK, whole hole": -0.67}}, "run_times": ["r²SCAN ground state, with core levels and field gradients, in VASP, 2 runs (160 to 161 atoms): 479 to 863 s each on 16 vCPUs (AMD EPYC, Intel Xeon).", "r²SCAN single point with a core hole, and its absorption at that density, in VASP, 2 runs (160 to 161 atoms): 2,029 to 2,256 s each on 16 vCPUs (AMD EPYC, Intel Xeon).", "r²SCAN single point with half a core hole, and its absorption at that density, in VASP, 2 runs (160 to 161 atoms): 1,979 to 2,003 s each on 16 vCPUs (AMD EPYC, Intel Xeon).", "LAK single point with a core hole, and its absorption at that density, in VASP, 2 runs (160 to 161 atoms): 1,982 to 2,229 s each on 16 vCPUs (AMD EPYC, Intel Xeon).", "LAK ground state, with core levels and field gradients, in VASP, 2 runs (160 to 161 atoms): 782 to 1,004 s each on 16 vCPUs (AMD EPYC)."]}